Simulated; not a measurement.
{"formula": "Ba3P4", "space_group": "Fdd2", "property": "spontaneous polarisation and its reversal", "method": {"name": "r²SCAN+rVV10, with a search for a non-polar structure from which the Berry phase could be followed, at 0 K", "program": "The DFT code, with our own scripts for that search", "known_error": "The error of these figures isn't known, since our tests against measurement counted no such run."}, "notes": ["Of six far references that were found, DFT was given only the two that a learned potential, PET-OMat, chose after relaxing each itself. No value here is the potential's.", "The search can miss a real ferroelectric, as in our tests it did NaNO₂, which reverses by turning its groups."], "caution": "Some of these results are doubtful; see the notes after them.", "values": {"spontaneous_polarisation_μC_per_cm2": null, "switching_barrier_upper_bound_meV_per_atom": null, "polar_well_depth_upper_bound_meV_per_atom": null, "ideal_switching_field_upper_bound_MV_per_cm": null}, "structure": {"cell": {"a": 14.838, "b": 18.179, "c": 6.19}, "sites": [["Ba", "8a", 0, 0, 0], ["Ba", "16b", 0.0055, 0.1692, 0.4922], ["P", "16b", 0.0778, 0.4968, 0.0068], ["P", "16b", 0.097, 0.1729, 0.98]], "relaxed_in": "r²SCAN+rVV10", "starting_structure": "a measured one from the Crystallography Open Database"}, "ground_state": {"method": "r²SCAN+rVV10", "program": "dft", "energy_above_hull_meV_per_atom": 0, "magnetic_order": "none"}, "notes_on_the_results": {"notes": ["This run failed a check, so its figures are only in these notes, as calculated, and aren't given as values. The non-polar structure that was found is so distant that, without a firm path to it, it says little of the polar well.", "No polarisation or barrier is given. The reference is a non-polar structure halfway to the reversed crystal, but on the way to it the gap closes, or falls under 0.15 eV, in r²SCAN+rVV10 (whose gaps are usually too narrow). Each atom is taken straight to a nearby place of its kind in the reversed copy, so routes on which a group turns far, and most on which layers slide, aren't tried.", "Relaxed with its symmetry held, the reference has space group I2_12_12_1, and came out 197 meV per atom above the crystal.", "With its own axes and origin, it has a = 6.27 Å, b = 9.631 Å and c = 13.513 Å, with Ba at 4a (0.2332, 0, 0.25), Ba at 4b (0.25, 0.3631, 0), Ba at 4c (0, 0.25, 0.4247), P at 4b (0.25, 0.035, 0), P at 4c (0, 0.25, 0.6615) and P at 8d (0.2175, 0.3822, 0.7549).", "Another reference, in space group C2/m, lies 269 meV per atom above the crystal. It gives no polarisation, since it has no gap, or one under 0.15 eV, in r²SCAN+rVV10 (whose gaps are usually too narrow).", "The search found only far references, which take a large shear, or a shift of over 1.2 Å for some atom or 0.56 Å as a root mean square. A real crystal may well not switch by so long a route.", "The remaining notes are on the crystal's structure and ground state.", "At its size, the gap in r²SCAN+rVV10 is typically 20 to 40% too narrow, by our tests, and can be under half the real one."]}, "run_times": {"this_property": ["The learned potential PET-OMat, screening of polarisation-switching paths (14 atoms, 6 paths): 19 s on 4 vCPUs (Intel Xeon).", "r²SCAN+rVV10 relaxation, 4 runs (14 atoms): from 8 s (45 k-points, 2 steps) to 20 s (45 k-points, 12 steps) on 16 vCPUs (AMD EPYC), summing to 59 s.", "r²SCAN+rVV10 single point (14 atoms, 240 k-points): 14 s on 16 vCPUs (AMD EPYC).", "r²SCAN+rVV10 single point (14 atoms, 96 k-points): 31 s on 4 vCPUs (AMD EPYC).", "r²SCAN+rVV10 single point with band energies, 2 runs (14 atoms, 72 k-points): 9 s (bands at 11 k-points) and 17 s (bands at 71 k-points) on 16 vCPUs (AMD EPYC).", "r²SCAN+rVV10 single point with Berry-phase polarisation, 7 runs (14 atoms, 5×5×5 k-mesh): 42 s to 4.0 min each on 16 vCPUs, summing to 9.3 min.", "r²SCAN+rVV10 single point with Berry-phase polarisation, stopped by an error, 2 runs (14 atoms, 5×5×5 k-mesh): 35 to 52 s each on 16 vCPUs (AMD EPYC).", "Together these used 3.4 vCPU-hours."]}}